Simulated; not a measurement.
{"material": "amorphous Ta₀.₇Ca₀.₃O₂.₀₅ on 4H-SiC", "family": "amorphous insulators on GaN and silicon carbide", "design": {"channel": "4H-SiC", "host": "Ta", "guest": "Ca", "share": 0.3, "nitrogen": 0}, "what": "one cell of amorphous Ta₀.₇Ca₀.₃O₂.₀₅", "formula": "Ca10Ta24O70", "method": "Quenched from the melt with the learned potential PET-MAD, which also gave the vibrations, and relaxed with its cell in r²SCAN (our DFT code). The gap with vibrations is from one snapshot, so its difference from the gap at rest is noisy. A gap is at Γ. It passes over one filled level for every 20 anions, and up to as many empty ones that are spread over fewer than ten atoms. The optical permittivity is from r²SCAN in VASP.", "check_against_measurements": {"summary": "Barriers for holes were compared with 18 photoemission values from three groups, mostly of simple oxides on GaN. A change of insulator within one group's values was 0.63 eV off, against 1.03 eV for predicting no change, but among the metal oxides alone it was hardly better than predicting no change. Barriers for electrons failed the same check (1.6 eV off, no better than no change), and oxynitrides, the interface's own dipole and the other properties are unchecked.", "properties": {"barrier for holes": {"bar": "missed, with an error in a change of 0.63 eV, where 0.5 was allowed and predicting no change gives 1.03", "least_change_taken_as_resolved": "0.65 eV"}}, "failed": {"barrier for electrons": "an error in a change of 1.63 eV, against a bar of 0.50 and 1.60 for predicting no change"}}, "known_limit": "Against 12 measured cases on GaN and SiC, ten of this method's conduction edges were within about 0.8 eV, as often high as low. MgO's was about 3 eV too low, and that of an oxide of Al and Ti 1.5 eV too high. So a change in the barrier for electrons between insulators was no better than predicting none.", "caveats": ["By our own rule, a cell is partly crystallised if its cations' strongest Bragg peak is over half a perfect crystal's. Glassy ones have 0.15 to 0.4 of it, and some lie between.", "The hybrid's gaps of these glasses can miss those of real films by about 2 eV either way. Silica's is 9.9 eV against a measured 8.9 (Afanas'ev and Stesmans, 2000), and MgO's barriers on GaN are 2.3 eV for holes and 0.1 for electrons, against a measured 1.2 and 2.8 (Supardan and colleagues, 2019)."], "quench_ps": 13.8, "partly_crystallised": false, "density_g_cm3": 6.468, "optical_permittivity_zz": 3.721, "gap_ev": {"r2scan": 4.226, "hse06": 5.306, "dielectric_dependent_pbe0": 6.248, "dielectric_dependent_pbe0_with_vibrations": 6.028}, "cations": {"Ca": {"anions_around": 6.4, "median_bond_angstrom": 2.395}, "Ta": {"anions_around": 5.917, "median_bond_angstrom": 1.977}}, "largest_force_left_ev_angstrom": 0.056, "structure_from_learned_potential": {"lattice_angstrom": [[11.641, 0.0, 0.0], [0.0, 11.641, 0.0], [0.0, 0.0, 11.641]], "sites_fractional": [["Ca", 0.4975, 0.5474, 0.2031], ["O", 0.3086, 0.1778, 0.0216], ["O", 0.5255, 0.7108, 0.3083], ["Ca", 0.0393, 0.5813, 0.5067], ["O", 0.2545, 0.1639, 0.8021], ["O", 0.9826, 0.2209, 0.8388], ["O", 0.9891, 0.2143, 0.0721], ["O", 0.3298, 0.6081, 0.8914], ["O", 0.5065, 0.1629, 0.1214], ["O", 0.6962, 0.1228, 0.5096], ["O", 0.0831, 0.9397, 0.6322], ["O", 0.3796, 0.9254, 0.018], ["O", 0.7658, 0.3112, 0.6199], ["O", 0.4216, 0.0303, 0.8128], ["Ta", 0.7277, 0.1259, 0.6783], ["Ca", 0.7528, 0.5196, 0.6439], ["O", 0.8554, 0.0473, 0.9585], ["O", 0.651, 0.2614, 0.3056], ["Ca", 0.8311, 0.941, 0.1149], ["Ta", 0.2163, 0.5472, 0.0461], ["O", 0.152, 0.9998, 0.9223], ["Ca", 0.1443, 0.2723, 0.9498], ["Ta", 0.8245, 0.071, 0.4109], ["O", 0.7362, 0.2228, 0.8357], ["O", 0.783, 0.6958, 0.9484], ["O", 0.4778, 0.7075, 0.0765], ["O", 0.8061, 0.9171, 0.484], ["Ta", 0.958, 0.6474, 0.2443], ["O", 0.6491, 0.5682, 0.0658], ["O", 0.344, 0.2838, 0.6108], ["O", 0.8239, 0.7253, 0.3144], ["O", 0.6584, 0.8551, 0.0912], ["Ta", 0.7757, 0.7627, 0.4666], ["Ta", 0.3029, 0.6529, 0.7304], ["O", 0.5529, 0.3216, 0.4911], ["Ta", 0.8796, 0.2037, 0.9569], ["O", 0.886, 0.5679, 0.1108], ["O", 0.4023, 0.7282, 0.626], ["Ta", 0.2288, 0.708, 0.2645], ["Ca", 0.4878, 0.8799, 0.2005], ["O", 0.1149, 0.428, 0.0679], ["Ca", 0.9933, 0.9916, 0.8011], ["Ta", 0.4454, 0.4237, 0.5603], ["Ta", 0.1072, 0.0256, 0.508], ["Ta", 0.9558, 0.7041, 0.9736], ["O", 0.9865, 0.0295, 0.4036], ["Ta", 0.2161, 0.3083, 0.4589], ["O", 0.3085, 0.6724, 0.405], ["O", 0.5093, 0.5556, 0.4919], ["Ta", 0.3977, 0.0284, 0.4408], ["Ta", 0.3663, 0.769, 0.9614], ["Ta", 0.63, 0.7299, 0.0014], ["Ta", 0.6063, 0.332, 0.8197], ["O", 0.3335, 0.421, 0.438], ["O", 0.9643, 0.5163, 0.3293], ["O", 0.9658, 0.812, 0.867], ["O", 0.246, 0.7324, 0.0569], ["O", 0.143, 0.6353, 0.6902], ["O", 0.3002, 0.8436, 0.2465], ["O", 0.8618, 0.2358, 0.4059], ["O", 0.0784, 0.7235, 0.3457], ["O", 0.7454, 0.4691, 0.4514], ["O", 0.9485, 0.7862, 0.113], ["O", 0.9162, 0.5428, 0.8928], ["O", 0.8673, 0.678, 0.5594], ["O", 0.9466, 0.4865, 0.6704], ["O", 0.3302, 0.4203, 0.0171], ["Ta", 0.2995, 0.0435, 0.9275], ["O", 0.3476, 0.5124, 0.6707], ["O", 0.7784, 0.0386, 0.2689], ["O", 0.103, 0.6241, 0.9294], ["O", 0.11, 0.4014, 0.5276], ["O", 0.305, 0.5724, 0.1893], ["O", 0.5772, 0.3581, 0.986], ["O", 0.3707, 0.1892, 0.3853], ["O", 0.8861, 0.104, 0.6568], ["O", 0.7152, 0.4643, 0.8426], ["O", 0.1502, 0.2863, 0.3208], ["O", 0.6294, 0.7405, 0.5268], ["O", 0.8104, 0.3483, 0.0324], ["O", 0.1304, 0.405, 0.8075], ["O", 0.4202, 0.0623, 0.5946], ["Ca", 0.9805, 0.2861, 0.6438], ["Ta", 0.3963, 0.1763, 0.7235], ["O", 0.5558, 0.4301, 0.6996], ["O", 0.1388, 0.1756, 0.5527], ["O", 0.2421, 0.9823, 0.4298], ["O", 0.5088, 0.0432, 0.316], ["Ta", 0.4645, 0.7101, 0.4551], ["O", 0.1038, 0.6258, 0.1606], ["Ta", 0.4334, 0.2974, 0.0379], ["Ta", 0.7195, 0.3173, 0.461], ["Ta", 0.0479, 0.5308, 0.7859], ["Ca", 0.0023, 0.3484, 0.2166], ["O", 0.3123, 0.8103, 0.8114], ["O", 0.443, 0.2765, 0.8567], ["O", 0.4467, 0.3517, 0.2001], ["O", 0.539, 0.7712, 0.8752], ["Ca", 0.5059, 0.8862, 0.7056], ["O", 0.6744, 0.9859, 0.7153], ["O", 0.5675, 0.2044, 0.7064], ["Ta", 0.5051, 0.2117, 0.2754], ["Ta", 0.781, 0.4984, 0.9919], ["O", 0.4573, 0.8789, 0.461]]}, "structure_after_r2scan": {"lattice_angstrom": [[11.356, -0.225, -0.051], [-0.225, 11.781, -0.118], [-0.051, -0.118, 11.257]], "sites_fractional": [["Ca", 0.4997, 0.5537, 0.2541], ["O", 0.3157, 0.1777, 0.0195], ["O", 0.6112, 0.7148, 0.3586], ["Ca", 0.029, 0.5909, 0.5094], ["O", 0.2536, 0.1484, 0.7934], ["O", 0.9754, 0.189, 0.8361], ["O", 0.9989, 0.2066, 0.0767], ["O", 0.3386, 0.6137, 0.9163], ["O", 0.5163, 0.1762, 0.1251], ["O", 0.6738, 0.1175, 0.5152], ["O", 0.0542, 0.9384, 0.6236], ["O", 0.4034, 0.942, 0.0213], ["O", 0.7561, 0.2986, 0.6449], ["O", 0.4265, 0.0248, 0.8028], ["Ta", 0.7364, 0.115, 0.6761], ["Ca", 0.7364, 0.5578, 0.6426], ["O", 0.8556, 0.0311, 0.98], ["O", 0.6614, 0.2219, 0.3242], ["Ca", 0.8912, 0.9402, 0.1562], ["Ta", 0.2237, 0.5397, 0.046], ["O", 0.1547, 0.9862, 0.9309], ["Ca", 0.148, 0.2637, 0.939], ["Ta", 0.7855, 0.0877, 0.3846], ["O", 0.7323, 0.2034, 0.844], ["O", 0.7748, 0.6645, 0.9395], ["O", 0.4899, 0.7273, 0.1113], ["O", 0.7636, 0.9305, 0.4495], ["Ta", 0.9648, 0.6498, 0.241], ["O", 0.6445, 0.5632, 0.09], ["O", 0.3419, 0.2879, 0.6113], ["O", 0.8539, 0.7572, 0.3026], ["O", 0.7083, 0.8473, 0.0976], ["Ta", 0.7541, 0.7735, 0.4431], ["Ta", 0.3011, 0.6548, 0.7512], ["O", 0.5288, 0.3216, 0.4517], ["Ta", 0.8791, 0.1855, 0.9662], ["O", 0.8797, 0.5682, 0.113], ["O", 0.402, 0.7252, 0.6383], ["Ta", 0.2451, 0.7208, 0.2604], ["Ca", 0.577, 0.9936, 0.138], ["O", 0.115, 0.422, 0.0509], ["Ca", 0.9886, 0.9704, 0.8089], ["Ta", 0.4299, 0.4296, 0.5639], ["Ta", 0.0534, 0.0391, 0.5062], ["Ta", 0.9526, 0.6876, 0.964], ["O", 0.9464, 0.0378, 0.369], ["Ta", 0.1993, 0.3071, 0.4474], ["O", 0.3594, 0.6799, 0.3754], ["O", 0.5089, 0.5605, 0.5003], ["Ta", 0.3567, 0.9979, 0.3989], ["Ta", 0.3825, 0.7824, 0.9886], ["Ta", 0.6415, 0.7222, 0.0266], ["Ta", 0.6178, 0.3194, 0.8027], ["O", 0.3245, 0.4234, 0.4302], ["O", 0.9538, 0.5256, 0.333], ["O", 0.9574, 0.7824, 0.843], ["O", 0.2534, 0.7596, 0.0864], ["O", 0.1456, 0.6278, 0.6931], ["O", 0.3031, 0.8757, 0.2849], ["O", 0.8516, 0.246, 0.4242], ["O", 0.1031, 0.7218, 0.3504], ["O", 0.736, 0.462, 0.4639], ["O", 0.9765, 0.7783, 0.1], ["O", 0.9205, 0.5177, 0.9045], ["O", 0.8514, 0.6901, 0.5353], ["O", 0.9315, 0.5001, 0.6642], ["O", 0.3366, 0.4124, 0.0152], ["Ta", 0.3031, 0.0437, 0.9221], ["O", 0.3533, 0.5154, 0.6876], ["O", 0.7496, 0.046, 0.2309], ["O", 0.1115, 0.6219, 0.9253], ["O", 0.1018, 0.4081, 0.5197], ["O", 0.3171, 0.5752, 0.1849], ["O", 0.6021, 0.366, 0.9798], ["O", 0.3416, 0.1805, 0.3696], ["O", 0.891, 0.1002, 0.6149], ["O", 0.7188, 0.4606, 0.8308], ["O", 0.1308, 0.2929, 0.3049], ["O", 0.6327, 0.7604, 0.58], ["O", 0.8215, 0.3411, 0.0417], ["O", 0.1078, 0.3836, 0.7854], ["O", 0.3723, 0.0574, 0.5662], ["Ca", 0.9727, 0.2934, 0.6332], ["Ta", 0.3924, 0.1556, 0.6957], ["O", 0.5641, 0.4108, 0.6736], ["O", 0.1174, 0.1854, 0.5467], ["O", 0.1865, 0.0007, 0.4221], ["O", 0.4917, 0.0496, 0.3081], ["Ta", 0.4892, 0.7255, 0.4853], ["O", 0.1149, 0.6144, 0.1643], ["Ta", 0.4481, 0.2996, 0.0333], ["Ta", 0.7044, 0.3136, 0.479], ["Ta", 0.0409, 0.5179, 0.7853], ["Ca", 0.986, 0.3631, 0.1996], ["O", 0.3185, 0.8079, 0.8308], ["O", 0.4578, 0.2689, 0.8541], ["O", 0.4656, 0.3597, 0.2057], ["O", 0.547, 0.7696, 0.8977], ["Ca", 0.5285, 0.8773, 0.7259], ["O", 0.6999, 0.9773, 0.7341], ["O", 0.5646, 0.1833, 0.6926], ["Ta", 0.4923, 0.2242, 0.2982], ["Ta", 0.7613, 0.4802, 0.9962], ["O", 0.4485, 0.881, 0.4693]]}, "run_times": ["r²SCAN and HSE06 on the channel's crystal in our DFT code (8 atoms): 8 s on 16 vCPUs (Intel Xeon).", "melt, quench and vibrations of the glass with PET-MAD, 6 runs (104 atoms): 1,608 to 1,800 s each on 4 vCPUs (AMD EPYC).", "r²SCAN relaxation of the glass in our DFT code, 6 runs (104 atoms): 127 to 1,175 s each on 16 vCPUs (AMD EPYC, Intel Xeon).", "levels of the glass in our DFT code, once with HSE06 and twice with dielectric-dependent PBE0, 6 runs (104 atoms): 307 to 960 s each on 16 vCPUs (AMD EPYC, Intel Xeon).", "melt and quench of the insulator on the channel with PET-MAD, 10 runs (275 atoms): 1,009 to 2,356 s each on 16 vCPUs (AMD EPYC).", "r²SCAN relaxation of the stack in our DFT code, 10 runs (371 atoms): 223 to 1,055 s each on 16 vCPUs (AMD EPYC, Intel Xeon)."]}